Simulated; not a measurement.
{"formula": "InAlTeO6", "space_group": "P-31c", "property": "Bader charges", "method": {"name": "r²SCAN, with Bader's analysis of the density", "program": "our DFT code", "known_error": "In our tests on over 100 crystals, our DFT code's and VASP's mean charges of an element differed by 0.01 e in the median, and by about 0.3 e at most, in perchlorates, where our DFT code's match a calculation with all the electrons."}, "notes": ["A Bader charge is not an oxidation state: in a salt it's usually smaller, and in an alloy it also counts how the atoms share the space.", "Our own script averages the atoms' charges, and gives any maximum of the density on a bond between two like atoms of a non-metal or metalloid to those atoms.", "The values leave out spin–orbit coupling.", "The remaining notes are on the crystal's structure and ground state.", "The gap in r²SCAN is typically 20 to 30% too narrow, by our tests."], "structure": {"cell": {"a": 4.998, "c": 9.197}, "sites": [["In", "2b", 0, 0, 0], ["Al", "2c", "1/3", "2/3", 0.25], ["Te", "2d", "2/3", "1/3", 0.25], ["O", "12i", 0.0031, 0.3611, 0.1371]], "relaxed_in": "r²SCAN", "starting_structure": "a calculated one from the Alexandria database"}, "values": {"mean_charges_e": {"In": 2.09, "Al": 2.59, "Te": 3.47, "O": -1.36}, "mean_basin_volumes_Å3": {"In": 11.7, "Al": 3.1, "Te": 8.3, "O": 12.7}}, "ground_state": {"method": "r²SCAN", "program": "our DFT code", "energy_above_hull_meV_per_atom": 12, "magnetic_order": "none"}, "run_times": {"this_property": ["Our DFT code, r²SCAN single point with Bader charges (18 atoms, 256 k-points): 22 s on 4 vCPUs (AMD EPYC)."]}}